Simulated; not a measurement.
{"series": "Knocking Ga off bare In₀.₅Ga₀.₅As(110), from atom 54", "what_changes": "the kick's angle from the normal, at one azimuth", "about": "These values are gathered from the members' own records, and the series may have further members that aren't given here. A pair of members is compared in the methods that have both. The methods disagree on it if two put it in opposite orders, each by more than any stated margin, and it's otherwise too close to tell if one is within that margin. Signs are counted likewise. A percentage is null where the mean size is within the margin. Agreement between methods doesn't show that they're right.", "quantities": [{"quantity": "the least kick that takes it off, in eV", "methods_and_checks": ["Molecular dynamics in r²SCAN in VASP, on few k-points, with each threshold found to within 3%. Where surfaces are compared, each has one site, chosen for its few bonds to the host, and beside a foreign atom if any is. It needn't be the easiest site. A group's atoms all get the same velocity, and the threshold for a recoil of just one of them could be quite different. A sample was searched again in other functionals. Three thresholds in r²SCAN were checked against electron-beam damage. A threshold's largest part is the energy to free an atom, which was checked by 24 elements' cohesive energies, without zero-point or spin–orbit terms. In r²SCAN those are a mean of 0.36 eV (6%) off, and the differences between elements 0.51 eV (25%), of which 94% have the right sign. The three thresholds meet the marks that were set beforehand, and those differences miss theirs, of 20%. Neither check has a surface of this sort, so it's unchecked."], "members": [{"member": "0°", "r²SCAN": 6.37}, {"member": "25°", "note": "After a weaker kick it comes back while moving fast sideways, and might then bounce off.", "r²SCAN": 6.93}, {"member": "50°", "note": "After a weaker kick it comes back while moving fast sideways, and might then bounce off.", "r²SCAN": 11.1}]}, {"quantity": "the frozen removal energy, in eV", "methods_and_checks": ["In VASP, on few k-points. The energy to take the kicked atoms far away with every atom frozen, theirs and the slab's, as single points on the r²SCAN structure. The slab and the free atoms are each neutral, and each the lowest that a few starting spins led to. The other methods start from r²SCAN's electronic states, and only rVV10 has long-range dispersion. Nothing relaxes, so it's more than a desorption energy. It can't be measured."], "members": [{"member": "0°", "r²SCAN": 5.85, "r²SCAN+rVV10": 6.04, "PBEsol": 6.08, "RPBE": 4.95, "HSE06": 5.82}, {"member": "25°", "r²SCAN": 5.85, "r²SCAN+rVV10": 6.04, "PBEsol": 6.08, "RPBE": 4.95, "HSE06": 5.82}, {"member": "50°", "r²SCAN": 5.85, "r²SCAN+rVV10": 6.04, "PBEsol": 6.08, "RPBE": 4.95, "HSE06": 5.82}], "agreement": {"margin": 0.1, "all methods": {"on_each_member's_sign": {"agree": 3, "disagree": 0}, "on_each_pair's_order": {"agree": 0, "disagree": 0, "too_close_to_tell": 3}}, "r²SCAN+rVV10 against r²SCAN": {"on_each_member's_sign": {"agree": 3, "disagree": 0}, "on_each_pair's_order": {"agree": 0, "disagree": 0, "too_close_to_tell": 3}, "mean_difference": 0.19, "mean_absolute_difference_as_percent_of_the_mean_size": 3.2, "mean_absolute_difference_in_changes_between_members_as_percent_of_their_mean_size": null}, "PBEsol against r²SCAN": {"on_each_member's_sign": {"agree": 3, "disagree": 0}, "on_each_pair's_order": {"agree": 0, "disagree": 0, "too_close_to_tell": 3}, "mean_difference": 0.23, "mean_absolute_difference_as_percent_of_the_mean_size": 3.9, "mean_absolute_difference_in_changes_between_members_as_percent_of_their_mean_size": null}, "RPBE against r²SCAN": {"on_each_member's_sign": {"agree": 3, "disagree": 0}, "on_each_pair's_order": {"agree": 0, "disagree": 0, "too_close_to_tell": 3}, "mean_difference": -0.9, "mean_absolute_difference_as_percent_of_the_mean_size": 15.4, "mean_absolute_difference_in_changes_between_members_as_percent_of_their_mean_size": null}, "HSE06 against r²SCAN": {"on_each_member's_sign": {"agree": 3, "disagree": 0}, "on_each_pair's_order": {"agree": 0, "disagree": 0, "too_close_to_tell": 3}, "mean_difference": -0.03, "mean_absolute_difference_as_percent_of_the_mean_size": 0.5, "mean_absolute_difference_in_changes_between_members_as_percent_of_their_mean_size": null}}}]}